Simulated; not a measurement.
{"material": "amorphous SiO₂/largely crystalline HfO₂ with an oxide layer of 75% V and 25% Y", "family": "dipole layers between amorphous silica and largely crystalline hafnia", "design": {"dopant": "V", "codopant": "Y", "share": 25}, "added_cations_1e14_per_cm2": {"V": 5.44, "Y": 1.81}, "method": "Learned potentials made this structure. NEP89 quenched the two films, and PET-MAD relaxed them, and then, with every mass set to 25 u, melted the middle of the stack at 5000 K, held it at 3200 K for 4.5 ps, cooled it to 1400 K in 9 ps and then to 100 K, and relaxed it. r²SCAN at 500 eV (PAW, Γ point, dipole correction) then relaxed it for up to 12 steps, towards 0.12 eV/Å. Atoms tagged 0 stayed where the potentials put them, and those tagged 2 moved as one body. The undoped stacks' and crystalline oxides' values were calculated beforehand in the DFT code, with the same PAW files. A threshold shift is the vacuum step of a blank, which is the same stack with a layer of HfO₂, less this stack's.", "check_against_measurements": "This method missed its check: for six elements, differences between mean shifts were 0.32 V off, where 0.25 was allowed and predicting no change gives 0.44. That supports a large change's direction, and not its size. The other quantities are unchecked. No measured shift was compared for V. Measured with Y alone, in other stacks: −0.14 V for 0.1 nm of its oxide, and −0.22 V for 0.7 nm (Zheng et al., IEEE Transactions on Electron Devices, 2022).", "limits": "There is no silicon channel, gate metal or fixed charge, and the layer was put at the interface by hand. The potentials have no explicit long-range electrostatics. PET-MAD's energies favour large dipoles more than r²SCAN's do, so it probably exaggerates differences between layers. The slab's free faces can set its gap. The melt's height is fixed by an assumed volume for each oxide, which the added thickness mostly repeats.", "note": "This is one small glass. Its step scatters from glass to glass by 0.6 to 1.2 V, depending on the layer, so only the mean of many is a prediction. A state's shares are as the DFT code divides it among the atoms, and another division would give other shares.", "zero_of_the_shifts": "The blank only adds HfO₂ to HfO₂, which should shift nothing, yet its vacuum step lies 0.26 ± 0.05 V from that of the stack with no layer, for an unknown cause. So the zero of these shifts is unsure by about that much, and those from the blank were mostly more negative than the measured ones.", "threshold_shift_of_all_cells_V": {"mean": -0.318, "standard_error": 0.074, "cells": 126, "mean_from_the_stack_with_no_layer": -0.05}, "r2SCAN": {"vacuum_step_hafnia_less_silica_eV": -1.962, "slab_gap_eV": 2.116, "highest_filled_state_shares": {"O": 0.94, "Si": 0.0, "Hf": 0.04, "V": 0.02, "Y": 0.0}, "lowest_empty_state_shares": {"O": 0.25, "Si": 0.0, "Hf": 0.02, "V": 0.73, "Y": 0.0}, "threshold_shift_V": 0.018, "largest_force_left_eV_per_angstrom": 0.076, "dopants": {"V": {"effective_coordination_number": 4.16, "oxygen_bond_angstrom": 1.744, "share_of_its_oxygens_on_Si": 0.04, "share_of_its_oxygens_on_Hf": 0.7}, "Y": {"effective_coordination_number": 5.11, "oxygen_bond_angstrom": 2.261, "share_of_its_oxygens_on_Si": 0.4, "share_of_its_oxygens_on_Hf": 0.4}}, "Si_O_Si_bridges": 45, "oxygens_on_one_Si": 6, "O_O_bonds": 0}, "structure_from_the_learned_potentials": {"cell_angstrom": [10.5, 10.5, 30.0], "elements": "O O O O O Si Si O Si Si Si Si O O O O O O Si O O O Si O Si Si O Si Si O O O O O O Si O O O O Si O O O O Si Si Si O O O Si Si Si O O O O O O O Si O O O Si O O Si Si O O Hf Hf O Hf Hf O Hf O O O O O Hf O O O O Hf O O Hf Hf Hf Hf Hf O Hf O O Hf Hf O O O O O O O O Hf O O Hf O Hf O O O O O Hf O O Hf O O O O O Hf O O O O Hf O Hf O O O Hf O O V O Y V O O O O O O O O V O O V V O V O O Y O O O", "tags": "11100010101011010011110001001100010111001110101101010011110111000111000021212112221112111112212111112221211122222222222121111112212221112112122211111111111111111111111111", "positions_angstrom": [[7.316, 0.763, 9.856], [1.122, 7.931, 9.673], [9.79, 9.428, 13.089], [3.056, 2.138, 5.432], [9.836, 2.84, 7.725], [6.588, 8.017, 8.682], [9.1, 6.287, 12.404], [6.633, 6.939, 7.478], [2.697, 8.218, 9.446], [5.746, 5.693, 6.99], [5.377, 3.555, 11.413], [9.728, 3.36, 6.171], [9.356, 9.848, 10.574], [9.902, 4.889, 12.634], [7.892, 8.933, 8.527], [2.668, 0.991, 11.888], [4.562, 0.267, 6.6], [6.863, 2.815, 7.665], [6.185, 6.495, 11.466], [1.444, 3.214, 11.865], [6.764, 2.748, 11.791], [6.485, 7.391, 10.153], [1.737, 2.535, 6.266], [1.404, 1.349, 7.342], [3.181, 6.99, 6.845], [0.52, 6.481, 10.084], [0.522, 5.616, 8.674], [4.098, 9.515, 7.466], [9.38, 0.022, 12.041], [3.826, 9.422, 13.056], [2.936, 9.624, 8.618], [5.341, 8.984, 8.355], [10.031, 4.957, 6.296], [0.003, 1.159, 12.158], [1.696, 6.51, 6.444], [1.277, 1.702, 11.343], [3.376, 8.107, 10.891], [2.759, 7.139, 13.447], [3.284, 7.019, 8.48], [5.412, 4.876, 8.351], [4.074, 0.441, 12.604], [0.806, 1.648, 9.782], [5.535, 5.105, 11.046], [1.871, 3.975, 7.035], [4.244, 3.357, 12.493], [6.883, 3.196, 6.07], [9.06, 8.698, 14.321], [0.992, 4.668, 12.386], [3.531, 8.483, 6.344], [3.881, 9.22, 18.979], [0.426, 2.668, 5.31], [3.745, 7.932, 12.466], [5.512, 3.273, 8.465], [0.095, 1.511, 8.298], [9.643, 6.788, 10.918], [7.209, 8.955, 19.107], [1.44, 5.693, 11.194], [1.676, 4.727, 13.868], [6.562, 4.777, 5.941], [5.328, 0.506, 11.576], [7.606, 9.264, 14.719], [8.46, 10.228, 9.289], [9.449, 0.382, 8.2], [4.343, 6.039, 6.265], [8.344, 2.953, 5.463], [6.792, 1.18, 11.358], [5.162, 2.83, 9.955], [7.528, 6.1, 12.242], [0.892, 5.282, 7.136], [4.426, 1.811, 6.223], [4.299, 2.592, 7.646], [5.72, 2.302, 5.375], [7.388, 1.731, 24.26], [0.471, 2.797, 20.535], [2.135, 0.588, 24.679], [0.395, 8.152, 20.531], [3.887, 1.738, 24.259], [5.522, 9.417, 21.001], [8.864, 10.322, 19.212], [2.132, 5.841, 24.687], [0.384, 2.991, 22.681], [9.135, 8.281, 24.628], [2.158, 6.876, 20.717], [7.232, 5.902, 19.374], [3.829, 2.885, 20.528], [5.639, 0.587, 24.682], [8.468, 5.715, 17.224], [0.382, 9.996, 19.616], [0.468, 4.246, 19.118], [7.522, 2.837, 20.518], [5.187, 9.693, 17.06], [0.382, 5.516, 22.872], [3.882, 6.991, 24.257], [2.282, 0.121, 19.306], [9.135, 9.649, 23.15], [2.167, 5.48, 19.198], [7.262, 7.737, 20.682], [3.957, 4.811, 15.284], [9.386, 5.512, 19.174], [5.688, 3.626, 20.936], [9.132, 5.839, 24.69], [0.384, 1.734, 24.26], [5.636, 9.652, 23.154], [2.403, 5.091, 17.093], [5.634, 5.843, 24.686], [2.275, 9.384, 21.012], [5.768, 4.571, 17.215], [6.072, 7.259, 17.158], [7.387, 0.266, 22.862], [5.634, 3.03, 24.634], [9.136, 3.026, 24.642], [2.134, 9.655, 23.151], [2.131, 8.282, 24.623], [0.384, 8.242, 22.67], [7.385, 6.988, 24.259], [0.384, 0.269, 22.864], [9.134, 4.398, 23.167], [7.394, 2.989, 22.681], [5.631, 8.284, 24.629], [4.2, 1.264, 19.374], [3.885, 8.243, 22.671], [7.355, 2.304, 15.744], [2.378, 6.177, 15.148], [9.52, 8.625, 18.048], [9.584, 0.819, 17.249], [5.697, 10.393, 19.112], [9.199, 6.869, 20.649], [7.389, 8.238, 22.672], [3.884, 5.516, 22.874], [2.091, 1.618, 20.758], [3.888, 0.269, 22.866], [5.635, 4.404, 23.164], [2.136, 3.029, 24.634], [3.621, 7.682, 16.07], [9.129, 4.158, 20.934], [7.227, 0.715, 17.686], [0.383, 6.99, 24.256], [2.219, 4.199, 20.977], [3.931, 7.918, 20.628], [9.133, 0.582, 24.68], [8.994, 9.331, 21.029], [7.387, 5.515, 22.873], [2.132, 4.402, 23.163], [3.886, 2.991, 22.677], [0.859, 6.99, 16.174], [0.453, 1.92, 16.862], [3.886, 2.598, 16.533], [3.171, 2.935, 14.259], [4.463, 8.052, 17.416], [1.612, 9.441, 17.457], [5.528, 6.828, 20.964], [9.797, 3.182, 16.787], [7.887, 0.561, 12.394], [9.404, 1.675, 20.1], [7.762, 3.286, 18.489], [10.091, 9.125, 15.522], [0.513, 6.764, 18.88], [8.184, 2.189, 17.165], [4.503, 1.098, 14.049], [1.389, 1.817, 18.312], [4.005, 4.155, 16.999], [6.861, 5.818, 17.695], [5.229, 7.283, 12.49], [0.324, 8.462, 16.933], [1.341, 1.861, 15.468], [7.015, 0.987, 20.168], [6.266, 0.252, 15.43], [3.72, 4.062, 18.88], [9.24, 7.15, 13.788], [3.829, 6.866, 18.636]]}, "structure_after_r2SCAN": {"cell_angstrom": [10.5, 10.5, 30.0], "elements": "O O O O O Si Si O Si Si Si Si O O O O O O Si O O O Si O Si Si O Si Si O O O O O O Si O O O O Si O O O O Si Si Si O O O Si Si Si O O O O O O O Si O O O Si O O Si Si O O Hf Hf O Hf Hf O Hf O O O O O Hf O O O O Hf O O Hf Hf Hf Hf Hf O Hf O O Hf Hf O O O O O O O O Hf O O Hf O Hf O O O O O Hf O O Hf O O O O O Hf O O O O Hf O Hf O O O Hf O O V O Y V O O O O O O O O V O O V V O V O O Y O O O", "tags": "11100010101011010011110001001100010111001110101101010011110111000111000021212112221112111112212111112221211122222222222121111112212221112112122211111111111111111111111111", "positions_angstrom": [[7.388, 0.775, 9.864], [1.188, 7.888, 9.778], [9.791, 9.203, 12.986], [3.056, 2.138, 5.432], [9.836, 2.84, 7.725], [6.588, 8.017, 8.682], [9.164, 6.128, 12.386], [6.633, 6.939, 7.478], [2.735, 8.217, 9.45], [5.746, 5.693, 6.99], [5.418, 3.499, 11.387], [9.728, 3.36, 6.171], [9.376, 9.777, 10.541], [9.933, 4.704, 12.557], [7.892, 8.933, 8.527], [2.74, 0.855, 11.8], [4.562, 0.267, 6.6], [6.863, 2.815, 7.665], [6.258, 6.439, 11.443], [1.484, 3.048, 11.898], [6.776, 2.674, 11.828], [6.533, 7.354, 10.14], [1.737, 2.535, 6.266], [1.404, 1.349, 7.342], [3.181, 6.99, 6.845], [0.58, 6.418, 10.101], [0.522, 5.616, 8.674], [4.098, 9.515, 7.466], [9.421, -0.113, 12.025], [3.896, 9.342, 13.059], [2.936, 9.624, 8.618], [5.341, 8.984, 8.355], [10.031, 4.957, 6.296], [0.097, 0.963, 12.18], [1.696, 6.51, 6.444], [1.32, 1.559, 11.324], [3.523, 8.126, 10.837], [2.826, 7.019, 13.275], [3.284, 7.019, 8.48], [5.412, 4.876, 8.351], [4.146, 0.332, 12.524], [0.787, 1.596, 9.789], [5.586, 5.053, 11.043], [1.871, 3.975, 7.035], [4.223, 3.278, 12.375], [6.883, 3.196, 6.07], [9.133, 8.488, 14.26], [1.03, 4.522, 12.338], [3.531, 8.483, 6.344], [4.132, 9.037, 18.7], [0.426, 2.668, 5.31], [3.846, 7.879, 12.403], [5.512, 3.273, 8.465], [0.095, 1.511, 8.298], [9.71, 6.698, 10.941], [7.442, 8.79, 18.818], [1.488, 5.539, 11.15], [1.726, 4.612, 13.809], [6.562, 4.777, 5.941], [5.409, 0.378, 11.507], [7.681, 9.048, 14.63], [8.482, 10.212, 9.278], [9.449, 0.382, 8.2], [4.343, 6.039, 6.265], [8.344, 2.953, 5.463], [6.85, 1.119, 11.365], [5.224, 2.777, 9.94], [7.59, 6.007, 12.213], [0.892, 5.282, 7.136], [4.426, 1.811, 6.223], [4.299, 2.592, 7.646], [5.72, 2.302, 5.375], [7.644, 1.527, 23.975], [0.725, 2.62, 20.259], [2.391, 0.384, 24.394], [0.615, 7.997, 20.213], [4.144, 1.534, 23.975], [5.778, 9.228, 20.72], [9.086, 10.192, 18.985], [2.388, 5.637, 24.402], [0.641, 2.787, 22.396], [9.391, 8.077, 24.344], [2.406, 6.706, 20.439], [7.482, 5.741, 19.063], [4.084, 2.714, 20.25], [5.896, 0.383, 24.398], [8.751, 5.549, 16.933], [0.628, 9.914, 19.423], [0.717, 4.068, 18.839], [7.771, 2.674, 20.248], [5.412, 9.543, 16.808], [0.639, 5.312, 22.588], [4.139, 6.787, 23.972], [2.534, -0.048, 19.057], [9.392, 9.445, 22.866], [2.414, 5.299, 18.947], [7.509, 7.561, 20.391], [4.154, 4.67, 15.048], [9.646, 5.344, 18.885], [5.938, 3.454, 20.666], [9.389, 5.635, 24.405], [0.641, 1.53, 23.975], [5.893, 9.448, 22.87], [2.635, 4.938, 16.869], [5.891, 5.639, 24.402], [2.54, 9.202, 20.726], [6.03, 4.395, 16.922], [6.341, 7.09, 16.864], [7.644, 0.062, 22.577], [5.891, 2.826, 24.35], [9.392, 2.822, 24.358], [2.39, 9.451, 22.866], [2.388, 8.078, 24.338], [0.64, 8.039, 22.385], [7.642, 6.784, 23.974], [0.64, 0.065, 22.58], [9.391, 4.194, 22.883], [7.651, 2.785, 22.396], [5.888, 8.08, 24.344], [4.444, 1.09, 19.114], [4.142, 8.039, 22.386], [7.602, 2.157, 15.46], [2.57, 6.041, 14.978], [9.818, 8.422, 18.011], [9.793, 0.636, 17.041], [5.943, 10.223, 18.839], [9.45, 6.692, 20.363], [7.646, 8.034, 22.388], [4.14, 5.312, 22.589], [2.346, 1.454, 20.494], [4.145, 0.065, 22.582], [5.891, 4.2, 22.88], [2.393, 2.825, 24.35], [3.85, 7.541, 15.829], [9.377, 3.989, 20.653], [7.435, 0.58, 17.409], [0.64, 6.786, 23.972], [2.464, 4.015, 20.706], [4.188, 7.727, 20.348], [9.39, 0.379, 24.396], [9.23, 9.144, 20.755], [7.643, 5.311, 22.588], [2.388, 4.198, 22.879], [4.143, 2.787, 22.393], [1.052, 6.859, 15.975], [0.659, 1.708, 16.631], [4.085, 2.46, 16.321], [3.222, 2.789, 14.136], [4.728, 7.889, 17.156], [1.825, 9.281, 17.24], [5.788, 6.637, 20.676], [10.029, 2.992, 16.518], [7.945, 0.485, 12.409], [9.634, 1.525, 19.861], [7.995, 3.12, 18.213], [10.164, 8.96, 15.442], [0.779, 6.575, 18.595], [8.413, 2.036, 16.887], [4.623, 1.037, 13.922], [1.624, 1.652, 18.056], [4.26, 4.024, 16.745], [7.13, 5.653, 17.386], [5.334, 7.249, 12.478], [0.531, 8.291, 16.775], [1.522, 1.594, 15.224], [7.271, 0.818, 19.893], [6.43, 0.155, 15.193], [3.986, 3.912, 18.627], [9.344, 6.932, 13.798], [4.106, 6.691, 18.358]]}, "run_times": ["melt and quench of 2 cells with the learned potential PET-MAD, 64 runs (170 atoms): 2,615 to 6,395 s each on 4 vCPUs (AMD EPYC, Intel Xeon).", "r²SCAN relaxation, 128 runs (170 atoms): 99 to 728 s each on 16 vCPUs (AMD EPYC, Intel Xeon).", "HSE06 single point, 4 runs (170 atoms): 606 to 1,028 s each on 16 vCPUs (AMD EPYC, Intel Xeon)."]}